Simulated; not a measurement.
{"defect": "Mg in place of Ga", "passivant": "H", "place": "2.2 Å into the β-Ga₂O₃ from interface 1, β-Ga₂O₃(-201) under amorphous Al₂O₃", "stack": "amorphous Al₂O₃ on β-Ga₂O₃(-201)", "series": ["H beside an impurity on one Ga site of β-Ga₂O₃ (at Ga49) in a stack of amorphous Al₂O₃ on β-Ga₂O₃(-201), by the impurity"], "model": "The clean cell has 270 atoms and is 10.6 × 10.6 Å in the plane. It repeats 14 Å of β-Ga₂O₃ and 11 Å of amorphous Al₂O₃, with no vacuum. The periodic stack has 14 Å of β-Ga₂O₃(-201), at its own lattice, and 11 Å of amorphous Al₂O₃, with two abrupt interfaces and no hydrogen. The glass was melted and quenched between the crystal's faces, with springs to keep the crystal whole, on the learned potential NEP89, and then annealed on the learned potential PET-MAD, while a restraint kept the layers from polarising along the normal. This one was chosen from 8 that r²SCAN relaxed, by their energies, gaps, built-in fields and odd coordinations. r²SCAN aged it by keeping whichever of 350 local disturbances lowered it, and relaxed its atoms and its period. It keeps a mean in-plane tension of 4 GPa, the interfaces' own included. It is one model of many possible local structures. The Al₂O₃ has partly ordered, following the crystal, with its O in five planes, so it is no true glass, though its band edges are taken as the glass's.", "method": "Plane-wave PAW DFT in our DFT code, with waves that fade out about a cutoff of 510 eV and end at 561, the one k-point (¼, ¼, ¼) and 0.01 eV of Gaussian smearing. The meta-GGA r²SCAN and the screened hybrid HSE06 each relaxed all the atoms, at a fixed lattice. The learned potential PET-MAD, which knows no charge, relaxed 46 starts of the bare defect and 78 with the passivant, and proposed their forms. Rough neutral single points, and then the relaxed states' orbitals, suggested which charges could be stable with the Fermi level between about 0.0 and 4.4 eV on HSE06's scale below. No charge past ±4 was tried, nor past ±2 in a cell that differs from the clean one only by an O atom or an added H. r²SCAN relaxed the likeliest forms, and any that were built by rule, with the charge 0 or −1 when bare and 0 with the passivant. In each charge that the bare defect or the passivated one held, it also relaxed any new form among the lowest two that another learned potential found from those forms and 32 or more distortions. For the bare and the passivated defect that search had two rounds, whose starts and forms are counted together, repeats included. The second had more and other distortions, and handed up to twice as many forms to r²SCAN. HSE06 relaxed the lowest of them, and further starts. Each charge's lowest state was then solved again with a free spin and a search for lower electronic states. A charge counts only if it stays at the defect, and its periodic images are removed by this study's own solution of Komsa and Pasquarello's model for layered dielectrics. The single points are only of the charges that HSE06 holds. So small a cell can't show a shallow level. A layer's band edges are calculated apart, in the same functional on a k-mesh, and lined up by the potential at its inner atoms. They are the bulk material's, and lack a thin layer's confinement, though a monolayer's are those of the lone sheet. A crystal's have r²SCAN's shift from spin–orbit coupling, which nothing else has, and a glass's lie in the tails of its bands. No energy has vibrations or temperature.", "known_errors": "Against 10 measured activation energies of H₂'s reaction with dangling bonds and of the H's loss, with zero-point terms, HSE06 was 0.35 eV off on average (16% of their size). That missed our marks, but beat predicting no change between like cases. The others' mean misses were: HISS 0.36 eV (17%), r²SCAN 0.39 eV (18%). At the Si and Ge of a channel, its barriers counted from H₂ in the gas were on average 0.33 eV too low (21%), and its energies to free an H atom 0.48 eV too high (18%). Some of the measured barriers count from H₂ dissolved in the oxide, which could move that first error by 0.1 eV (6%) either way. Those are all in Si, SiGe, SiC or SiO₂, and no other material's, passivant's or step's energy was checked. r²SCAN's anharmonic X–H stretches were on average 2.6% from 12 measured ones, some of them on free surfaces. That failed our check, as it did no better between like cases than predicting no change. Against 10 measured levels of dangling bonds at Si and SiC under SiO₂, HSE06 was 0.58 eV off on average (28% of the gap). That failed our check, as it did no better between like cases than predicting no change. On Si its +1/0 levels were on average 0.31 eV too low (28%), and its 0/−1 levels 0.13 eV too high (12%). On SiC those of a C adatom over a second-layer C, which may not be the measured centre, were 2.01 eV too high (62%). Against 46 measured levels of main-group defects in bulk crystals, placed in the middle of such stacks' channels, HSE06 gave a value for 43, and was 0.13 eV off on average (7% of the gap). That missed our marks, but beat predicting no change between like cases. Against 24 measured levels of transition metals placed likewise, HSE06 was 0.18 eV off on average (13% of the gap). That passed our check. Against 9 measured levels in insulators, which are less surely assigned, HSE06 gave a value for 7, and was 0.54 eV off on average (8% of the insulator's calculated gap), mostly too low. That missed our marks, but beat predicting no change between like cases. Against 36 measured valence offsets at insulators, HSE06 was 0.73 eV off on average (36% of their size), mostly too low. That missed our marks, but beat predicting no change between like cases. HSE06's isotropic hyperfine couplings were a median of 22% from 9 measured ones. That missed our marks, but beat predicting no change between like cases. This stack's HSE06 barrier for holes from β-Ga₂O₃ into amorphous Al₂O₃, as a mean over its interfaces, is 0.77 eV (14% of the latter layer's calculated gap) under the median of 3 laboratories' measurements, which span 0.8 eV. A 4×4 k-mesh moved r²SCAN's formation energies of seven defects by up to 0.03 eV (about 1%) in a stack on Si that is 12 Å wide, and a Si vacancy's by 0.18 eV (about 5%) in one of 11 Å. The search for forms had one round unless the method says two, and it can miss a lower one, above all in a glass. After one round, a harder search put some charge over 0.1 eV lower in r²SCAN in 18 of 70 random defects, by 0.55 eV on average (19% of those formation energies) and up to 1.3. After two, a third round did so in 8 of 50 others, by 0.47 eV on average (23% of those formation energies) and up to 1.0. A state with fewer than two unpaired electrons had our DFT code's light search for lower electronic states, and its standard one lowered none of 180 such states. In 139 defects, VASP's r²SCAN levels on the same structures differed by 0.02 eV on average (0.8% of the first layer's HSE06 gap). In 73 cases drawn at random, a wider search from another seed found a passivated form over 0.1 eV lower in r²SCAN for 21, by up to 3.44 eV (74% of its binding energy). In 69 cases, VASP's r²SCAN binding energy on the same structures differed by 0.03 eV on average (0.5%).", "notes": ["The lone interstitial: In HSE06's charge +1 it brings the new bond O105–H271.", "In HSE06 the valence band of amorphous Al₂O₃ reaches into the gap of β-Ga₂O₃, to 0.69 eV, so a level or a Fermi level under that lies in that band.", "With the passivant: No other charge was run, as no form had an orbital at the defect that could take one in that range. This cell can't show a shallow level.", "With the passivant: In charge 0 it lies 3.3 Å into the β-Ga₂O₃ from interface 1, β-Ga₂O₃(-201) under amorphous Al₂O₃."], "conventions": "Edges, levels and orbitals count from each functional's own valence edge of β-Ga₂O₃, where that layer comes nearest to the bare defect, though a lone interstitial inside that layer counts from the edge at its own place. A built-in field makes that edge vary with depth, which moves any energy that changes the charge. A binding energy is what it takes to remove the passivant, and a reaction energy is negative where passivation gives energy off. An energy at an edge or at mid-gap has the Fermi level there in β-Ga₂O₃, and each defect in its lowest held charge. Atoms keep their numbers in the clean stack, added ones follow those, and z runs across the layers. Each near atom is at its periodic image nearest the defect, so a bond may cross the cell's edge. An IAO charge is an atom's charge in our DFT code's intrinsic atomic orbitals.", "band_edges_eV": {"HSE06": {"β-Ga₂O₃": {"valence": 0.0, "conduction": 4.19}, "amorphous Al₂O₃": {"valence": 0.69, "conduction": 6.12}}, "HISS": {"β-Ga₂O₃": {"valence": 0.0, "conduction": 5.35}, "amorphous Al₂O₃": {"valence": 0.75, "conduction": 7.26}}, "TASK": {"β-Ga₂O₃": {"valence": 0.0, "conduction": 4.22}, "amorphous Al₂O₃": {"valence": 0.74, "conduction": 6.86}}, "r²SCAN": {"β-Ga₂O₃": {"valence": 0.0, "conduction": 3.02}, "amorphous Al₂O₃": {"valence": 0.68, "conduction": 5.05}}, "G₀W₀ from HSE06, in the bulk crystal, on HSE06's scale, with no like correction to the defect's levels": {"known_error": "G₀W₀'s edges aren't shown to be better than the hybrids'. It has no vertex terms or vibrations, its gap of Si is 1.41 eV, or 26% over the 1.12 measured at room temperature, and a start from r²SCAN made seven crystals' gaps 6 to 15% narrower.", "β-Ga₂O₃": {"valence": -1.09, "conduction": 4.38}}}, "binding_energy_eV": {"against a free H atom": {"with both in charge 0": {"HSE06": 5.08, "HISS": 5.15}, "at the valence edge": {"HSE06": 5.08, "HISS": 5.15, "r²SCAN": 5.09}, "at mid-gap": {"HSE06": 3.86, "HISS": 4.0, "r²SCAN": 3.58}, "at the conduction edge": {"HSE06": 1.76, "HISS": 1.32, "r²SCAN": 2.07}}, "against interstitial H, as found at one place 4.3 Å into the β-Ga₂O₃": {"at the valence edge, where HSE06 gives that the charge +1": {"HSE06": -0.22, "r²SCAN": 0.64}, "at mid-gap, where HSE06 gives that the charge +1": {"HSE06": 0.65, "r²SCAN": 0.64}, "at the conduction edge, where HSE06 gives that the charge +1": {"HSE06": 0.65, "r²SCAN": 0.64}}}, "reaction_energy_at_mid-gap_eV": {"exchanging atoms with H₂ molecules": {"HSE06": -1.6, "HISS": -1.74, "r²SCAN": -1.25}}, "effect on the gap of β-Ga₂O₃": {"bare, it has a deep level in the gap; with the passivant, it is neutral across the gap": ["HSE06", "HISS"], "bare, it has the charge −1 across the gap, as a fixed charge or an ionised acceptor; with the passivant, it is neutral across the gap": ["r²SCAN"]}, "lowest_held_charges_as_the_Fermi_level_rises_through_that_gap": {"bare": {"HSE06": ["0", "−1"], "HISS": ["0", "−1"], "TASK": ["0", "−1"], "r²SCAN": ["−1"]}, "passivated": {"HSE06": ["0"], "HISS": ["0"], "r²SCAN": ["0"]}}, "charge_transition_levels_eV": {"bare": {"0/−1": {"HSE06": 0.87, "HISS": 1.52, "TASK": 0.07}}, "passivated": "No deep level was found."}, "agreement_of_the_functionals": {"spread_of_the_binding_energy_at_mid-gap": "0.42 eV, or 11% of HSE06's binding energy", "all_give_the_reaction_with_the_elements_one_sign": true, "all_give_one_effect_on_the_gap": false}, "bare_at_mid-gap_in_HSE06": [{"charge": "−1", "net_spin_moment_mu_B": 0, "atoms": [{"atom": "Mg271", "bonds_angstrom": {"O148": 1.984, "O101": 2.019, "O109": 2.042, "O115": 2.061, "O130": 2.12, "O126": 2.198}, "iao_charge": 1.69}], "new_bonds_angstrom": {"O101–Mg271": 2.02, "O109–Mg271": 2.04, "O115–Mg271": 2.06, "O126–Mg271": 2.2, "O130–Mg271": 2.12, "O148–Mg271": 1.98}, "largest_move_of_a_host_atom_angstrom": {"within 5 Å": 0.11, "beyond": 0.04}, "included_correction_for_periodic_images_eV": 0.08}], "passivated_in_HSE06": [{"charge": "0", "net_spin_moment_mu_B": 0, "atoms": [{"atom": "Mg271", "bonds_angstrom": {"O148": 1.97, "O101": 2.002, "O115": 2.045, "O130": 2.102, "O126": 2.125, "O109": 2.231}, "iao_charge": 1.69}, {"atom": "H272", "bonds_angstrom": {"O109": 0.971}, "iao_charge": 0.38}], "new_bonds_angstrom": {"O101–Mg271": 2.0, "O109–Mg271": 2.23, "O109–H272": 0.97, "O115–Mg271": 2.05, "O126–Mg271": 2.12, "O130–Mg271": 2.1, "O148–Mg271": 1.97}, "largest_move_of_a_host_atom_angstrom": {"within 5 Å": 0.23, "beyond": 0.05}, "included_correction_for_periodic_images_eV": 0.0, "near_atoms_angstrom": {"O109": [0.92, 0.06, -0.21], "Mg271": [-0.83, -0.55, 1.04], "H272": [0.83, 0.55, -1.04], "O115": [-1.99, 0.74, -0.05], "O130": [-0.29, 1.25, 2.0], "Ga48": [1.43, 1.66, 1.08], "O101": [-1.44, -2.1, -0.05], "Ga43": [2.09, -1.31, -0.84], "Ga40": [-1.9, 0.58, -1.88], "O148": [0.29, -1.59, 2.28], "O114": [0.24, 2.8, -0.05], "O77": [-0.73, -0.59, -2.7], "O76": [1.42, 1.47, -2.63], "Ga39": [0.28, 2.76, -1.92], "O126": [-2.61, -0.89, 2.15], "O66": [2.05, -1.29, -2.69], "O105": [2.97, 2.16, 0.0], "Ga34": [0.84, -0.06, -3.74], "Ga50": [-2.93, -2.64, 1.02]}}], "hydrogen's_vibrations_in_r²SCAN": {"charge": "0", "stretches_with_only_that_bond's_atoms_moving_per_cm": [{"bond": "O109–H272", "length_angstrom": 0.975, "with_H": {"harmonic": 3521, "anharmonic_fundamental": 3283}, "with_D": {"harmonic": 2563, "anharmonic_fundamental": 2437}}], "harmonic_modes_of_its_H_with_all_other_atoms_held_per_cm": [608, 1101, 3429], "their_zero_point_energy_eV": {"H": 0.319, "D": 0.225}}, "higher_forms_with_the_passivant": {"charge 0": {"r²SCAN": [{"eV_higher": 0.04, "net_spin_moment_mu_B": 0, "new_bonds_angstrom": {"O101–Mg271": 2.16, "O101–H272": 0.97, "O109–Mg271": 2.02, "O115–Mg271": 2.04, "O126–Mg271": 2.17, "O130–Mg271": 2.07, "O148–Mg271": 1.97}}, {"eV_higher": 0.2, "net_spin_moment_mu_B": 0, "new_bonds_angstrom": {"O101–Mg271": 1.98, "O109–Mg271": 2.0, "O115–Mg271": 2.02, "O126–Mg271": 2.18, "O130–Mg271": 2.1, "O148–Mg271": 2.16, "O148–H272": 1.01}}, {"eV_higher": 0.29, "net_spin_moment_mu_B": 0, "new_bonds_angstrom": {"O76–H272": 1.0, "O101–Mg271": 2.02, "O109–Mg271": 2.17, "O115–Mg271": 2.04, "O126–Mg271": 2.21, "O130–Mg271": 2.1, "O148–Mg271": 1.98}}, {"eV_higher": 0.37, "net_spin_moment_mu_B": 0, "new_bonds_angstrom": {"O101–Mg271": 2.01, "O109–Mg271": 2.04, "O115–Mg271": 2.0, "O126–Mg271": 2.13, "O130–Mg271": 2.07, "O148–Mg271": 2.11, "O148–H272": 1.03}}, {"eV_higher": 0.55, "net_spin_moment_mu_B": 0, "new_bonds_angstrom": {"O101–Mg271": 2.0, "O109–H272": 0.98, "O115–Mg271": 2.01, "O126–Mg271": 2.03, "O130–Mg271": 2.1, "O148–Mg271": 2.01, "Mg271–H272": 2.01}}, {"eV_higher": 0.61, "net_spin_moment_mu_B": 0, "new_bonds_angstrom": {"O101–H272": 0.98, "O109–Mg271": 2.02, "O115–Mg271": 2.0, "O126–Mg271": 2.17, "O130–Mg271": 2.0, "O148–Mg271": 2.02, "Mg271–H272": 2.0}}]}}, "run_times": ["r²SCAN relaxation in our DFT code, 23 runs (270 to 271 atoms): 60 to 564 s each on 16 vCPUs (AMD EPYC, AMD EPYC 9755, AMD EPYC 9R45, Intel Xeon, Intel Xeon 6975P-C).", "search of the defect's forms with the learned potential PET-MAD, 6 runs (270 to 271 atoms): 128 to 348 s each on 16 vCPUs (AMD EPYC, Intel Xeon).", "r²SCAN single point with a search for lower states in our DFT code, 3 runs (270 to 271 atoms): 108 to 288 s each on 16 vCPUs (AMD EPYC, Intel Xeon 6975P-C, Intel Xeon Platinum 8488C).", "r²SCAN rough single points on the proposed forms in our DFT code, 13 runs (270 to 271 atoms): 43 to 859 s each on 16 vCPUs (AMD EPYC, AMD EPYC 9755, Intel Xeon, Intel Xeon 6975P-C).", "r²SCAN relaxation in our DFT code, 20 runs (270 to 271 atoms): 10 to 39 s each on one H100.", "relaxations with a learned potential, and not DFT, 9 runs (270 to 271 atoms): 8 to 17 s each on one shared H100.", "r²SCAN single point with a search for lower states in our DFT code, 3 runs (270 to 271 atoms): 14 to 20 s each on one H100.", "HSE06 relaxation in our DFT code, 4 runs (270 to 271 atoms): 278 to 2,872 s each on 16 vCPUs (AMD EPYC, Intel Xeon, Intel Xeon 6975P-C).", "HSE06 single point with a search for lower states in our DFT code, 3 runs (270 to 271 atoms): 558 to 872 s each on 32 vCPUs (AMD EPYC, Intel Xeon).", "HSE06 relaxation in our DFT code, 4 runs (270 to 271 atoms): 14 to 70 s each on one H100.", "HSE06 single point with a search for lower states in our DFT code, 3 runs (270 to 271 atoms): 38 to 60 s each on one H100.", "HISS single point with a search for lower states in our DFT code, 3 runs (270 to 271 atoms): 62 to 69 s each on one H100.", "HISS single point with a search for lower states in our DFT code (270 atoms): 734 s on 32 vCPUs (AMD EPYC).", "TASK single point with a search for lower states in our DFT code, 2 runs (270 atoms): 14 to 23 s each on one H100.", "TASK single point with a search for lower states in our DFT code (270 atoms): 107 s on 16 vCPUs (AMD EPYC).", "r²SCAN displacements of hydrogen in our DFT code (271 atoms): 784 s on 16 vCPUs (AMD EPYC 9755)."]}